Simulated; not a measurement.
{"stack_from_the_bottom_up": "CuAl(010) | about 7.5 F atoms per nm² | CuAl(010)", "subject": "The electrical resistance and the adhesion of a join that holds foreign atoms, such as an etch, a precursor or the air leaves, as at the floor of a via in a chip's wiring.", "series": ["Conductors on both sides of about 7.5 F atoms per nm² (what changes is the conductor)", "About 7.5 foreign atoms per nm² between two crystals of CuAl(010) (what changes is their element)"], "method": {"structure": "Plane-wave PAW r²SCAN in our DFT code, at 0 K, with a smooth cutoff centred on 570 eV and no spin–orbit coupling. The slab has 103 atoms and 67 Å², with vacuum beyond it and a dipole correction. Its crystals share one plane lattice, at which each bulk was relaxed along the normal. Each lead's outer planes keep that bulk's spacing, and the upper ones move as one block. The rest was relaxed with 12 k-points in the plane and 0.2 eV of Gaussian smearing, without spin.", "search": "The learned potentials PET-MAD-XS and PET-MAD proposed forms, in 2,610 relaxations and short anneals. Those varied each crystal's translation and twin, the foreign atoms' places, those of a compound's unlike atoms, and the number of each lead's atoms at its face (by whole formula units), which come from or go to its bulk. The first, independent searches ended 0.07, 0.09, 0.14 and 0.27 J/m² over PET-MAD's lowest, and others went on from their forms, so a lower one may well exist. r²SCAN relaxed 14 forms, and the lowest that kept both leads' crystals whole is given. The faces, their orientation and the repeat were chosen, and the foreign atoms were kept at the join and from forming a gas's molecules, so their loss wasn't tried.", "resistance": "Landauer transmission at zero bias between two semi-infinite perfect crystals, from plane-wave PAW DFT in our DFT code, in r²SCAN, PBEsol and LAK (the meta-GGA of Lebeda, Aschebrock and Kümmel), all on one structure. The junction's potential comes from a slab of 203 atoms, with about 15 Å or more of each crystal, k-points that span 38 Å or more, a Gaussian smearing of 0.1 eV and no search for lower electronic states. Each crystal's potential comes from a bulk run of its own. The plane waves fade out smoothly around 570 eV in r²SCAN, 510 eV in PBEsol and 570 eV in LAK. The conductance per area, G, is averaged over the electrons' energies at 300 K, with the atoms at rest, and is summed over 541 inequivalent k-points in r²SCAN, which the program refined. With G₁ and G₂ the perfect crystals' ballistic conductances, the specific resistance is 1/G − (1/G₁ + 1/G₂)/2, a formula that takes the arriving electrons' directions to be randomised. 1 fΩ m² is 10⁻¹⁵ Ω m².", "adhesion": "The work of separation is the least that was found for a cut at the join, with the foreign atoms free to take any place on either face, so a fast crack may need more. The leads' atoms only relax after each such move, though that can rebuild a face. None comes from or goes to the bulk on parting, so the faces keep any vacancies of the join. The potentials relaxed 865 partings, and r²SCAN their best 5. Those came from two independent searches, whose works differed by 0.15 J/m² (11.5%). They tried other places for the foreign atoms only in cuts that ran among them or within about a plane of the nearest, though then from any depth, and only relaxed the other cuts. Each half keeps the stack's plane lattice, and was shaken and relaxed by r²SCAN, with no other search for reconstructions. The energies are single points with 28 k-points and 0.15 eV of smearing, extrapolated to none, each with a search for lower electronic states, which tries other magnetic orders in r²SCAN only. PBEsol and RPBE use r²SCAN's structures, scaled evenly to their own mean volume of the two leads."}, "checks_and_errors": {"resistance": "This method missed its lab check. On sharp joins of 27 pairs of elemental metals, the main method differed from the resistances measured in cold, mostly sputtered multilayers by a factor of 1.8 on average, with 16 too high, and several off by over threefold. A magnet counted by a quarter of the sum of its two spins' resistances. Without the 4 pairs that mix most in those samples the mean factor was 1.6. Where two pairs' measurements differ by over 75%, it ordered them rightly 83% of the time. Through a layer of h-BN it was many orders of magnitude under the one measurement, whose transferred sheet may not have been in clean contact. We found no usable measurement for a conducting liner, a residue or a compound's join. As a second code, SIESTA with TBtrans repeated 88 of our smaller junctions in PBEsol, on the same structures and by the same formula. Of those, 53 had a liner or residue, and 81 were drawn at random. It gave no result on 2 more. It hadn't finished 2 more. Our DFT code's whole resistance differed from SIESTA's by a median 1.9%, and by at most 17%.", "adhesion": "Works of adhesion missed our lab check, on 12 similar pairs, nearly all with Cu. Clean cells at 0 K differed from the measurements, most of which were made hot, by 99% of their size on average (10 too high).", "our_tests_of_these_stacks": "In 12 stacks, longer leads with refined k-points moved the resistance by under 4%, but by 9% through graphene. In eight, denser k-points moved the work by under 1%. The structure is far less sure. Nearly tied forms have differed twofold in resistance. In ten such joins a repeat of 1.6 to 2 times the area, with nearly the same amount, changed the resistance by a median 11% and by up to 33%. It changed the work by a median 11% and by up to 43%, except that the weakest join's doubled. Those changes include any misses of the searches. In 12 drawn at random, a search of twice the effort from another seed ended over 0.01 J/m² lower twice and higher twice, by up to 0.09 J/m² (about 4% of a typical work). ", "limits": "A join with foreign atoms is in the lowest form that was found with the conductors' faces free to rearrange, and not as a process would leave it. Leads of one conductor are aligned or twinned, so their clean join has no ordinary grain boundary and little or no resistance, whereas two conductors' has its own. The repeat is too small for wide islands. Semilocal functionals can make an oxide or a halide conduct too well."}, "layers_in_r²SCAN": {"lower CuAl": {"crystal": "space group C2/m", "axes_of_its_indices_A": [12.0, 4.1, 6.9], "surface_cells": 1, "principal_strains_in_the_plane_percent": [0.0, 0.0], "strain_along_the_normal_percent": 0.0}, "F": {"atoms": {"F": 5}, "atoms_per_nm2": 7.4, "range_of_their_heights_A": 2.76}, "upper CuAl": {"crystal": "space group C2/m", "axes_of_its_indices_A": [12.0, 4.1, 6.9], "surface_cells": 1, "principal_strains_in_the_plane_percent": [0.0, 0.0], "strain_along_the_normal_percent": 0.0, "least_angle_between_its_closest_rows_and_those_of_the_crystal_below_deg": 0}, "the_conductor's_atoms_at_the_join_beyond_two_perfect_faces": -2}, "resistance": {"by_method": {"r²SCAN": {"specific_resistance_fOhm_m2": 1.16, "conductance_per_fOhm_m2": 0.3639, "perfect_crystal's_ballistic_conductance_per_fOhm_m2": 0.63, "percent_of_channels_reflected": 42.2, "program's_estimate_of_the_k_sum's_error_in_the_conductance_percent": 0.8}, "PBEsol": {"specific_resistance_fOhm_m2": 1.11, "conductance_per_fOhm_m2": 0.3736, "perfect_crystal's_ballistic_conductance_per_fOhm_m2": 0.639, "percent_of_channels_reflected": 41.6, "program's_estimate_of_the_k_sum's_error_in_the_conductance_percent": 0.7}, "LAK": {"specific_resistance_fOhm_m2": 1.19, "conductance_per_fOhm_m2": 0.3598, "perfect_crystal's_ballistic_conductance_per_fOhm_m2": 0.628, "percent_of_channels_reflected": 42.7, "program's_estimate_of_the_k_sum's_error_in_the_conductance_percent": 0.8}}, "range_across_methods_as_percent_of_their_mean": 6.4, "what_it_adds_to_a_via_of_10_by_10_nm_in_r²SCAN_ohm": 11.6}, "adhesion": {"the weakest cut": {"work_of_separation_J_m2": {"r²SCAN": 1.33, "PBEsol": 1.4, "RPBE": 0.76}, "F_atoms_on_each_half": {"lower": 5, "upper": 0}, "outer_layers_of_each_relaxed_half_ending_at_its_face": {"lower": "6 Cu + 4 Al / 5 Al + 2 Cu (over 0.6 Å) / 5 F", "upper": "5 Al + 5 Cu / 6 Cu + 5 Al"}, "work_functions_of_the_parted_faces_in_r²SCAN_eV": {"lower half": 4.55, "upper half": 4.71}}}, "other_low_forms": [{"r²SCAN_energy_over_the_given_form_J_m2": 0.014, "r²SCAN_specific_resistance_fOhm_m2": 1.21}, {"r²SCAN_energy_over_the_given_form_J_m2": 0.062, "the_conductor's_atoms_at_the_join_beyond_two_perfect_faces": -4, "r²SCAN_specific_resistance_fOhm_m2": 1.78}], "with_copper_for_comparison": {"Cu(111) | about 7.5 F atoms per nm² | Cu(111)": {"specific_resistance_fOhm_m2": {"r²SCAN": 1.11, "PBEsol": 1.05, "LAK": 1.14}, "work_of_separation_J_m2": {"r²SCAN": 1.47, "PBEsol": 1.47, "RPBE": 0.62}, "notes": ["On parting, 1 Cu of the leads moved by over 1 Å (up to 2.7), and the work includes whatever that rebuilding gains."]}}, "bonds_and_charges_in_r²SCAN": {"F": {"its_atoms": {"F": {"atoms": 5, "mean_bader_charge_e": -0.99}}, "their_neighbours": {"F-F": {"shortest_A": 2.36}, "F-Al": {"shortest_A": 1.8, "within_2.14_A": {"for_each_atom": 2.2, "mean_A": 1.88}}, "F-Cu": {"shortest_A": 2.6}}, "the_leads'_atoms_within_its_range_of_heights": {"Al": {"atoms": 5, "mean_bader_charge_e": 1.52}, "Cu": {"atoms": 2, "mean_bader_charge_e": -1.67}}, "the_leads'_atoms_that_it_touches_beyond_that_range": {"Al": {"atoms": 5, "mean_bader_charge_e": 1.87}}}, "the leads' deeper relaxed planes": {"lower CuAl": {"Cu": {"atoms": 10, "mean_bader_charge_e": -1.41}, "Al": {"atoms": 10, "mean_bader_charge_e": 1.48}}, "upper CuAl": {"Cu": {"atoms": 11, "mean_bader_charge_e": -1.41}, "Al": {"atoms": 8, "mean_bader_charge_e": 1.55}}}, "net_bader_charge_e_per_nm2": {"F": -7.4}}, "notes": ["From the bottom up, the repeat's layers of atoms around the F are 5 Al + 5 Cu / 6 Cu + 4 Al + 2 F (over 1.1 Å) / 5 Al + 2 Cu + 2 F / 1 F / 6 Cu + 5 Al / 5 Al + 5 Cu, with 2.2, 2.0, 1.0, 1.0 and 2.0 Å between their mean heights. The plane there that the fewest bonds between the leads' atoms cross has 68% as many as in the lower crystal, counting a bond as fading from 2.57 to 2.87 Å."], "structure": {"about": "The relaxed slab. Its first 20 atoms and its next 20 are perfect crystal, which the lower and the upper lead continue.", "cell_A": [[6.8542, 0.0, 0.0], [0.0055, 9.823, 0.0], [0.0, 0.0, 34.0]], "atoms_A": [["Cu", 2.31, 3.843, 8.533], ["Cu", 4.549, 5.98, 8.533], ["Cu", 0.123, 2.378, 8.533], ["Cu", 6.737, 7.445, 8.533], ["Cu", 0.003, 4.912, 8.533], ["Al", 2.619, 1.204, 8.533], ["Al", 4.241, 8.619, 8.533], ["Al", 4.76, 3.381, 8.533], ["Al", 2.099, 6.442, 8.533], ["Al", 0.0, 0.0, 8.533], ["Cu", 5.74, 8.755, 6.5], ["Cu", 1.119, 1.068, 6.5], ["Cu", 3.552, 7.29, 6.5], ["Cu", 3.307, 2.533, 6.5], ["Cu", 3.427, 0.0, 6.5], ["Al", 6.049, 6.115, 6.5], ["Al", 0.811, 3.708, 6.5], ["Al", 1.336, 8.292, 6.5], ["Al", 5.524, 1.531, 6.5], ["Al", 3.43, 4.912, 6.5], ["Al", 3.446, 4.866, 22.915], ["Al", 1.352, 8.247, 22.915], ["Al", 5.539, 1.485, 22.915], ["Al", 6.065, 6.07, 22.915], ["Al", 0.827, 3.663, 22.915], ["Cu", 3.448, 9.778, 22.915], ["Cu", 3.568, 7.245, 22.915], ["Cu", 3.323, 2.488, 22.915], ["Cu", 5.756, 8.709, 22.915], ["Cu", 1.135, 1.023, 22.915], ["Al", 0.021, 9.778, 24.948], ["Al", 4.776, 3.336, 24.948], ["Al", 2.115, 6.397, 24.948], ["Al", 2.635, 1.158, 24.948], ["Al", 4.256, 8.574, 24.948], ["Cu", 0.018, 4.866, 24.948], ["Cu", 0.138, 2.333, 24.948], ["Cu", 6.753, 7.399, 24.948], ["Cu", 2.326, 3.798, 24.948], ["Cu", 4.565, 5.935, 24.948], ["Cu", 5.741, 8.884, 14.631], ["Cu", 1.078, 0.928, 14.726], ["Cu", 3.659, 7.34, 14.621], ["Cu", 3.379, 2.51, 14.666], ["Cu", 3.399, 0.004, 14.69], ["Al", 5.912, 6.38, 14.956], ["Al", 1.031, 3.514, 14.743], ["Al", 1.416, 8.294, 14.349], ["Al", 5.573, 1.554, 14.611], ["Al", 2.629, 1.186, 16.779], ["Cu", 2.285, 3.815, 12.611], ["Cu", 4.622, 5.969, 12.695], ["Cu", 0.134, 2.398, 12.63], ["Cu", 6.726, 7.421, 12.61], ["Cu", 0.044, 4.918, 12.477], ["Al", 2.577, 1.205, 12.635], ["Al", 4.223, 8.661, 12.597], ["Al", 4.74, 3.42, 12.676], ["Al", 2.169, 6.375, 12.609], ["Al", 6.792, 0.018, 12.561], ["Cu", 5.727, 8.747, 10.566], ["Cu", 1.119, 1.077, 10.573], ["Cu", 3.561, 7.287, 10.593], ["Cu", 3.295, 2.53, 10.593], ["Cu", 3.421, 0.008, 10.573], ["Al", 6.01, 6.131, 10.562], ["Al", 0.845, 3.679, 10.544], ["Al", 1.337, 8.298, 10.572], ["Al", 5.52, 1.546, 10.571], ["Al", 3.446, 4.908, 10.59], ["Al", 4.769, 3.081, 16.713], ["Al", 2.446, 6.235, 16.658], ["Al", 4.208, 8.575, 16.75], ["Al", 6.752, 9.654, 16.755], ["Cu", 5.679, 3.745, 18.876], ["Cu", 3.292, 4.938, 14.629], ["Cu", 2.481, 3.741, 16.716], ["Cu", 0.228, 2.251, 16.83], ["Al", 3.533, 4.884, 18.76], ["Al", 1.461, 8.354, 19.062], ["Al", 5.591, 1.305, 18.84], ["Al", 6.07, 6.171, 18.525], ["Al", 1.15, 3.595, 18.746], ["Cu", 3.466, 9.8, 18.853], ["Cu", 3.642, 7.269, 18.848], ["Cu", 3.431, 2.466, 18.88], ["Cu", 5.697, 8.678, 18.9], ["Cu", 1.183, 1.036, 18.875], ["Al", 6.841, 9.79, 20.907], ["Al", 4.788, 3.355, 21.089], ["Al", 2.166, 6.368, 20.872], ["Al", 2.609, 1.169, 20.892], ["Al", 4.236, 8.59, 20.907], ["Cu", 0.066, 4.88, 20.784], ["Cu", 0.156, 2.358, 20.83], ["Cu", 6.765, 7.374, 20.808], ["Cu", 2.358, 3.804, 20.873], ["Cu", 4.628, 5.957, 20.839], ["F", 0.884, 6.805, 15.493], ["F", 1.151, 8.418, 17.223], ["F", 0.905, 6.144, 17.815], ["F", 5.644, 6.135, 16.725], ["F", 6.564, 4.709, 15.052]]}, "run_times": ["r²SCAN relaxation of a bulk crystal, in our DFT code (10 atoms): 399 s on 16 vCPUs (Intel Xeon Platinum 8375C).", "r²SCAN relaxation of the bulk crystals on their common plane lattice, in our DFT code (10 atoms): 457 s on 16 vCPUs (Intel Xeon).", "search for the stack's forms with the learned potentials PET-MAD-XS and PET-MAD, 10 runs (101 to 111 atoms): 1,101 to 3,605 s each on 16 vCPUs (AMD EPYC, Intel Xeon).", "r²SCAN relaxation of the stack, in our DFT code, 14 runs (101 to 113 atoms): 155 to 1,365 s each on 16 vCPUs (AMD EPYC, Intel Xeon).", "r²SCAN single point of a strained bulk crystal, in our DFT code, in which at least one calculation stopped for want of memory, 2 runs: 165 to 506 s each on 16 vCPUs (AMD EPYC, Intel Xeon).", "r²SCAN single point of a strained bulk crystal, in our DFT code (10 atoms): 32 s on one H100.", "r²SCAN single point, in our DFT code, 4 runs (41 to 103 atoms): 332 to 4,701 s each on 16 vCPUs (AMD EPYC, Intel Xeon).", "r²SCAN single point, in our DFT code, in which at least one calculation stopped for want of memory: 4,517 s on 16 vCPUs (Intel Xeon).", "r²SCAN single point, in our DFT code (101 atoms): 38 s on one H100.", "search for the weakest cut with the learned potentials PET-MAD-XS and PET-MAD, 2 runs (103 atoms): 271 to 393 s each on 16 vCPUs (AMD EPYC, Intel Xeon).", "r²SCAN relaxation of one of the parted halves, in our DFT code, 10 runs (41 to 62 atoms): 86 to 423 s each on 16 vCPUs (AMD EPYC, Intel Xeon).", "PBEsol relaxation of a bulk crystal, in our DFT code (10 atoms): 259 s on 16 vCPUs (Intel Xeon).", "PBEsol single point, in our DFT code, 2 runs (41 to 62 atoms): 281 to 360 s each on 16 vCPUs (AMD EPYC).", "RPBE relaxation of a bulk crystal, in our DFT code (10 atoms): 277 s on 16 vCPUs (Intel Xeon).", "RPBE single point, in our DFT code, 3 runs (41 to 103 atoms): 164 to 4,106 s each on 16 vCPUs (AMD EPYC, Intel Xeon).", "PBEsol single point, in our DFT code, in which at least one calculation stopped for want of memory: 1,227 s on 16 vCPUs (Intel Xeon).", "PBEsol single point, in our DFT code (103 atoms): 25 s on one H100.", "r²SCAN transmission in our DFT code, 4 runs (201 to 203 atoms): 79 to 287 s each on one H100.", "PBEsol transmission in our DFT code, 2 runs (203 atoms): 63 to 205 s each on one H100.", "LAK transmission in our DFT code, 2 runs (203 atoms): 78 to 293 s each on one H100."]}